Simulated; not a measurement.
{"formula": "Li2SnSe3", "space_group": "Cc", "property": "large polarons", "method": {"name": "r²SCAN+rVV10, by Fröhlich's model and Feynman's solution of it, from the band masses, the Born charges and the vibrations at Γ, with the response to a field in r²SCAN", "program": "dft", "known_error": "In our tests on six simple semiconductors and halides, the electrons' coupling lay within 20% of the value that follows from measurements in five (listed by Devreese, arXiv:cond-mat/0004497) and was half of it in CuCl (whose measured phonon we took from memory), and holes, edges of d or f bands and compounds of Pb, Bi or Po weren't tested."}, "notes": ["Spin–orbit coupling is left out. Where an edge is made of the levels of Sn or Se, other than s levels, it can change that carrier's mass severalfold, and the other values change with the mass.", "Masses are in electron masses, at the polar phonons' energy from each band edge, and α is the Fröhlich coupling. The model leaves out short-range forces, which can trap a carrier whatever its α.", "The remaining notes are on the crystal's structure and ground state.", "The gap in r²SCAN+rVV10 is typically 20 to 30% too narrow, by our tests."], "values": {"electron_frohlich_coupling": 0.869, "electron_polaron_binding_meV": 26, "electron_polaron_mass_m_e": 0.41, "hole_frohlich_coupling": 1.43, "hole_polaron_binding_meV": 45, "hole_polaron_mass_m_e": 1.2, "mean_longitudinal_polar_phonon_meV": 30}, "structure": {"cell": {"a": 12.522, "b": 7.21, "c": 7.826, "beta": 120.98}, "sites": [["Li", "4a", 0, 0.0658, 0], ["Li", "4a", 0.1739, 0.4123, 0.5264], ["Sn", "4a", 0.3172, 0.0852, -0.0068], ["Se", "4a", 0.1235, 0.0972, 0.3746], ["Se", "4a", 0.2921, 0.4174, 0.897], ["Se", "4a", 0.4575, 0.0797, 0.3828]], "relaxed_in": "r²SCAN+rVV10", "starting_structure": "a measured one from the Crystallography Open Database"}, "ground_state": {"method": "r²SCAN+rVV10", "program": "dft", "energy_above_hull_meV_per_atom": 0, "magnetic_order": "none"}, "notes_on_the_results": {"notes": ["ε∞ is 5.20 and ε₀ is 8.04, and 1/ε∞ − 1/ε₀, as a mean over directions, is 0.0669. The longitudinal polar modes that screen most lie between 9 and 49 meV. One mean stands for them only roughly.", "Electrons, at Γ: the conductivity mass is 0.35, and α uses ⟨√m⟩² = 0.35. Summed over the polar modes, α is 0.87, and with a mean phonon of 30 meV the length √(ħ/2mω) is 19.1 Å. The polaron is bound by 26.4 meV, and its mass is 0.41.", "Holes, at Γ: the conductivity mass is 0.80, and α uses ⟨√m⟩² = 1.0. Summed over the polar modes, α is 1.43, and with a mean phonon of 31 meV the length √(ħ/2mω) is 10.9 Å. The polaron is bound by 45.4 meV, and its mass is 1.2. With the band's anisotropy, the coupling adds to the polaron's mass, to first order, as α = 2.28 would in a round band. By direction and band, the masses run from about 0.25 to 3.5 or more, so one mass stands for them only roughly.", "Each band within 0.12 eV of an edge is calculated out to 0.4 Å⁻¹ from it, and interpolated smoothly between the calculated directions. The conductivity mass is from the carriers' mean squared speed in those bands, by Boltzmann's weights. Their kT is set to two fifths of the phonons' energy, so that a parabolic band's current would be carried at that energy.", "For the coupling and the range of masses, a band is taken as a parabola in each direction, which understates α and the polaron's mass where it flattens further out. Where it doesn't reach the phonons' energy, the parabola is fitted where it comes nearest to that, and is rough. In the coupling, a split-off band counts by its Boltzmann factor at 300 K, or is left out if it's over 0.04 eV away and flat in some direction. A polaron's mass is the conductivity mass times the factor that Feynman's whole solution gives for the ellipsoid that best fits its band."]}, "run_times": {"this_property": ["r²SCAN+rVV10 finite-difference Γ-point phonons with their ground state (12 atoms, 48 k-points): 1.7 min on 16 vCPUs (AMD EPYC).", "r²SCAN DFPT permittivity and Born charges with their ground state (12 atoms, 48 k-points, further k-points of its own for the field's response): 75 s on 16 vCPUs (AMD EPYC).", "r²SCAN+rVV10 single point with band energies (12 atoms, 36 k-points, bands at 105 k-points): 19 s on 16 vCPUs (AMD EPYC).", "Together these used 53 vCPU-minutes."]}}